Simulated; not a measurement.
{"formula": "LiSm2OsO6", "space_group": "P2_1/c", "property": "electronic permittivity and Born charges", "method": {"name": "HSE06 perturbation theory, with the ions held, on the structure from r²SCAN, in its magnetic order and averaged over that order's domains", "program": "our DFT code", "known_error": "In our tests of HSE06 on 15 magnetic insulators, beside four in which it gave no value or didn't finish, the electronic permittivity was typically 6% from the measured one, and no crystal's mean error was much over 10%, except in two compounds of Eu, whose values were 20 and 51% too high, but no tested crystal had 4f in the core or had a moment on a 4d or 5d metal."}, "notes": ["The indices and the reflectance, at normal incidence, hold well below the gap and above the vibrations, and the polarisability is by Clausius and Mossotti's relation. A single permittivity is a mean over directions, and the single index and the reflectance follow from the mean electronic permittivity. The principal indices are listed lowest first, and the birefringence is their spread.", "Tensors have x along a and y in the plane of a and b, and a Born tensor is that of the atom at its site's listed position, with a row for each direction of the field. An element's sites are numbered in the structure's order.", "The structure's stability wasn't tested in HSE06.", "The values leave out spin–orbit coupling.", "The remaining notes are on the crystal's structure and ground state.", "Sm is calculated as trivalent, with its 4f electrons held in the core, so their moment and levels are left out. Its PAW file is pslibrary's, regenerated with an added f projector that was set by agreement with VASP.", "Sm's empty 4f level may really lie below the conduction band, and narrow the gap.", "A non-collinear magnetic order, of which none was calculated, may be lower.", "With spin–orbit coupling a gap in r²SCAN is usually too narrow, so it needn't be nearer the real one than the gap without.", "The ground state's values with spin–orbit coupling are our DFT code's without it, plus the changes that VASP finds in r²SCAN, since our DFT code can't add it with our PAW files that hold 4f electrons in the core.", "The magnetic orders were compared without spin–orbit coupling, which is strong on Os, and can change which is lowest.", "r²SCAN can choose the wrong magnetic order, or give one to a crystal that really has none."], "caution": "Some of these results are doubtful; see the notes after them.", "structure": {"cell": {"a": 5.367, "b": 5.762, "c": 9.295, "beta": 124.53}, "sites": [["Li", "2a", 0, 0, 0], ["Sm", "4e", 0.2301, 0.0739, 0.7487], ["Os", "2d", 0.5, 0, 0.5], ["O", "4e", 0.1505, 0.1835, 0.4499], ["O", "4e", 0.2669, 0.7097, 0.4442], ["O", "4e", 0.3598, 0.0347, 0.2552]], "relaxed_in": "r²SCAN", "starting_structure": "a calculated one from the Materials Project"}, "values": {"electronic_permittivity": 4.62, "refractive_index": 2.15, "principal_refractive_indices": [2.108, 2.161, 2.18], "birefringence": 0.072, "reflectance_below_the_gap": 0.133, "electronic_polarisability_Å3_per_formula_unit": 15.5, "electronic_permittivity_tensor": [[4.62, 0, 0.1], [0, 4.75, 0], [0.1, 0, 4.49]], "born_charges_e": [{"site": "Li", "mean": 1.41, "tensor": [[1.35, 0.15, -0.17], [-0.14, 1.47, 0.03], [0.19, 0.07, 1.41]]}, {"site": "Sm", "mean": 3.98, "tensor": [[4.1, 0.23, 0.3], [0.22, 4.08, 0.25], [-0.12, 0.61, 3.77]]}, {"site": "Os", "mean": 5.05, "tensor": [[5.12, 0.07, -0.25], [0.54, 5.05, -0.16], [0.4, 0.19, 4.97]]}, {"site": "O1", "mean": -2.36, "tensor": [[-2.97, 0.36, -0.26], [0.33, -2.06, 0.24], [-0.36, 0.14, -2.06]]}, {"site": "O2", "mean": -2.45, "tensor": [[-2.02, -0.49, -0.49], [-0.44, -3.31, -0.65], [-0.46, -0.6, -2.01]]}, {"site": "O3", "mean": -2.4, "tensor": [[-2.35, 0.31, 0.66], [0.36, -1.97, 0.36], [0.64, 0.33, -2.88]]}]}, "ground_state": {"method": "r²SCAN", "program": "our DFT code", "energy_above_hull_meV_per_atom": 0, "magnetic_order_without_4f_moments": "antiferromagnetic"}, "notes_on_the_results": {"notes": ["Where the gap without exact exchange is narrow or closed, as it is here, HSE06's electronic permittivity can be far off.", "The remaining notes are on the crystal's structure and ground state.", "The ground state's band edges weren't searched for again with spin–orbit coupling, so its gap with that may be too wide.", "Without a U, the gap in r²SCAN of a compound with moments on an open d shell can be several times too narrow."]}, "run_times": {"this_property": ["Our DFT code, HSE06 single point (40 atoms, 16 k-points, spin-polarised): 18 min on 16 vCPUs (AMD EPYC).", "Our DFT code, HSE06 DFPT permittivity and Born charges with their ground state (40 atoms, 16 k-points, spin-polarised): 72 min on 32 vCPUs (AMD EPYC).", "Together these used 43 vCPU-hours."]}}